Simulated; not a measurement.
{"formula": "Pd(SO4)2", "space_group": "C2/m", "property": "dielectric response", "method": {"name": "r²SCAN perturbation theory for the field, and r²SCAN+rVV10 finite displacements for the vibrations, at 0 K", "program": "dft", "known_error": "In our tests against measurements, in r²SCAN, electronic permittivities under 5, in transition metals' compounds, were typically 10% off (4 crystals), and static ones under 20 were 4% off (85, mostly measured at room temperature)."}, "notes": ["The indices and the reflectance, at normal incidence, hold well below the gap and above the vibrations, and the polarisability is by Clausius and Mossotti's relation. A single permittivity is a mean over directions, and the single index and the reflectance follow from the mean electronic permittivity. The principal indices are listed lowest first, and the birefringence is their spread.", "Tensors have x along a and y in the plane of a and b, and a Born tensor is that of the atom at its site's listed position, with a row for each direction of the field. An element's sites are numbered in the structure's order.", "The listed frequencies are harmonic, at Γ and transverse, with each degenerate set given once. Stability away from Γ wasn't calculated.", "The remaining notes are on the crystal's structure and ground state.", "In our tests on compounds of Rh, Ir, Pd, Pt or Au with oxygen or a halogen, the gap in r²SCAN+rVV10 was typically 30 to 50% narrower than HSE06's, which may itself be too wide."], "caution": "The crystal's structure or ground state is in some doubt; see the notes after the results.", "structure": {"cell": {"a": 9.518, "b": 6.59, "c": 4.55, "beta": 100.8}, "sites": [["Pd", "2a", 0, 0, 0], ["S", "4i", 0.1966, 0, 0.6576], ["O", "4i", 0.1748, 0, 0.321], ["O", "4i", 0.3467, 0, 0.7636], ["O", "8j", 0.115, 0.1754, 0.7654]], "relaxed_in": "r²SCAN+rVV10", "starting_structure": "a calculated one from the Alexandria database"}, "values": {"static_permittivity": 6.75, "electronic_permittivity": 4.12, "ionic_permittivity": 2.63, "refractive_index": 2.03, "principal_refractive_indices": [1.517, 2.012, 2.453], "birefringence": 0.936, "reflectance_below_the_gap": 0.116, "electronic_polarisability_Å3_per_formula_unit": 17.1, "static_permittivity_tensor": [[5.14, 0, -1.88], [0, 2.64, 0], [-1.88, 0, 12.5]], "electronic_permittivity_tensor": [[4.07, 0, -0.19], [0, 2.3, 0], [-0.19, 0, 6.0]], "born_charges_e": [{"site": "Pd", "mean": 2.77, "tensor": [[2.89, 0, -0.73], [0, 1.0, 0], [-0.75, 0, 4.43]]}, {"site": "S", "mean": 3.55, "tensor": [[3.27, 0, -0.44], [0, 1.55, 0], [-3.68, 0, 5.82]]}, {"site": "O1", "mean": -1.51, "tensor": [[-0.61, 0, -0.29], [0, -0.43, 0], [0.51, 0, -3.5]]}, {"site": "O2", "mean": -1.14, "tensor": [[-1.31, 0, -0.32], [0, -0.58, 0], [0.46, 0, -1.53]]}, {"site": "O3", "mean": -1.14, "tensor": [[-1.4, -0.11, 0.71], [-0.06, -0.52, 0.02], [1.54, -0.1, -1.5]]}], "infrared_active_frequencies_cm-1": [138, 219, 250, 296, 358, 403, 428, 542, 577, 594, 633, 900, 903, 967, 1321], "permittivity_that_each_adds": [0.03, 0.29, 0.01, 0.79, 0.0, 0.02, 0.04, 0.03, 0.44, 0.02, 0.43, 0.03, 0.07, 0.38, 0.05], "other_optical_frequencies_cm-1": [85, 171, 173, 221, 287, 310, 378, 541, 559, 585, 657, 902, 947, 1022, 1320], "highest_polar_longitudinal_frequency_cm-1": 1349}, "ground_state": {"method": "r²SCAN+rVV10", "program": "dft", "energy_above_hull_meV_per_atom": 0, "magnetic_order": "none"}, "notes_on_the_results": {"notes": ["Of the 2.63 that the ions add to the mean permittivity, 0.79 comes from the vibration at 296 cm⁻¹ (kinetic energy 57% Pd and 35% O), 0.44 from that at 577 cm⁻¹ (93% O) and 0.43 from that at 633 cm⁻¹ (64% O and 30% S). The lowest vibration that adds 0.1 or more is at 219 cm⁻¹ (93% O), and adds 0.29. The polar vibrations' mean frequency, weighted by what each adds and taken over inverse squares, is 373 cm⁻¹. That leaves out those under 219 cm⁻¹, which together add only 0.03.", "The lowest optical vibration's kinetic energy is 75% O and 25% S, and the highest one's 61% O and 39% S.", "The structure's symmetry forbids piezoelectricity.", "The remaining notes are on the crystal's structure and ground state.", "Learned potentials relaxed some other structures of this formula and put them higher, and DFT didn't calculate them, so one may still be lower."]}, "run_times": {"this_property": ["r²SCAN+rVV10 finite-difference Γ-point phonons with their ground state (11 atoms, 105 k-points): 33 s on 16 vCPUs (AMD EPYC).", "r²SCAN DFPT permittivity and Born charges with their ground state (11 atoms, 105 k-points, further k-points of its own for the field's response): 18 s on 16 vCPUs (AMD EPYC).", "Together these used 14 vCPU-minutes."]}}